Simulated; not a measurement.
{"material": "amorphous SiO₂/largely crystalline HfO₂ with an oxide layer of 75% Sn and 25% Mg", "family": "dipole layers between amorphous silica and largely crystalline hafnia", "design": {"dopant": "Sn", "codopant": "Mg", "share": 25}, "added_cations_1e14_per_cm2": {"Mg": 1.81, "Sn": 5.44}, "method": "Learned potentials made this structure. NEP89 quenched the two films, and PET-MAD relaxed them, and then, with every mass set to 25 u, melted the middle of the stack at 5000 K, held it at 3200 K for 4.5 ps, cooled it to 1400 K in 9 ps and then to 100 K, and relaxed it. r²SCAN at 500 eV (PAW, Γ point, dipole correction) then relaxed it for up to 12 steps, towards 0.12 eV/Å. Atoms tagged 0 stayed where the potentials put them, and those tagged 2 moved as one body. The undoped stacks' and crystalline oxides' values were calculated beforehand in the DFT code, with the same PAW files. A threshold shift is the vacuum step of a blank, which is the same stack with a layer of HfO₂, less this stack's.", "check_against_measurements": "This method missed its check: for six elements, differences between mean shifts were 0.32 V off, where 0.25 was allowed and predicting no change gives 0.44. That supports a large change's direction, and not its size. The other quantities are unchecked. No measured shift was compared for Sn.", "limits": "There is no silicon channel, gate metal or fixed charge, and the layer was put at the interface by hand. The potentials have no explicit long-range electrostatics. PET-MAD's energies favour large dipoles more than r²SCAN's do, so it probably exaggerates differences between layers. The slab's free faces can set its gap. The melt's height is fixed by an assumed volume for each oxide, which the added thickness mostly repeats.", "note": "This is one small glass. Its step scatters from glass to glass by 0.6 to 1.2 V, depending on the layer, so only the mean of many is a prediction. A state's shares are as the DFT code divides it among the atoms, and another division would give other shares.", "zero_of_the_shifts": "The blank only adds HfO₂ to HfO₂, which should shift nothing, yet its vacuum step lies 0.26 ± 0.05 V from that of the stack with no layer, for an unknown cause. So the zero of these shifts is unsure by about that much, and those from the blank were mostly more negative than the measured ones. This layer's mean shift is negative from the blank and positive from the stack with no layer, so the calculation doesn't show which way it moves a threshold.", "threshold_shift_of_all_cells_V": {"mean": -0.098, "standard_error": 0.077, "cells": 116, "mean_from_the_stack_with_no_layer": 0.179}, "r2SCAN": {"vacuum_step_hafnia_less_silica_eV": -1.967, "slab_gap_eV": 2.996, "highest_filled_state_shares": {"O": 0.95, "Si": 0.04, "Hf": 0.01, "Sn": 0.0, "Mg": 0.0}, "lowest_empty_state_shares": {"O": 0.59, "Si": 0.01, "Hf": 0.09, "Sn": 0.31, "Mg": 0.01}, "threshold_shift_V": 1.016, "largest_force_left_eV_per_angstrom": 2.077, "dopants": {"Mg": {"effective_coordination_number": 3.86, "oxygen_bond_angstrom": 2.005, "share_of_its_oxygens_on_Si": 0.25, "share_of_its_oxygens_on_Hf": 0.75}, "Sn": {"effective_coordination_number": 5.05, "oxygen_bond_angstrom": 2.044, "share_of_its_oxygens_on_Si": 0.2, "share_of_its_oxygens_on_Hf": 0.8}}, "Si_O_Si_bridges": 43, "oxygens_on_one_Si": 10, "O_O_bonds": 0}, "structure_from_the_learned_potentials": {"cell_angstrom": [10.5, 10.5, 29.0], "elements": "O O O O Si O O Si O O O Si O O Si O O Si O O O O O O O O O O Si O Si O Si O O Si O Si O O O O Si O Si O O Si O O Si Si Si O O Si O O O O O Si Si O Si Si O Si Si Si O O O O O O O O O O Hf Hf Hf Hf Hf O Hf O O Hf Hf O O O O O O O O Hf O O O Hf Hf O Hf O O Hf Hf O Hf O O Hf O O O O O O Hf O O Hf Hf Hf O O Hf Hf Hf O Hf O O O O O O O O O O O Sn O Mg Sn O O O Sn O Sn O O O Sn Sn O O O O Mg", "tags": "0100001010110000100011001011011001110111011010101010100011111110001101102121212122212111221212222211221212211112222121111221121121112222111112211111111111111111111111", "positions_angstrom": [[1.927, 1.31, 7.645], [9.902, 7.802, 10.03], [3.949, 4.829, 5.874], [0.362, 1.265, 5.524], [1.901, 1.433, 6.013], [4.692, 8.739, 5.39], [6.404, 6.428, 12.229], [2.369, 4.428, 6.004], [1.41, 1.662, 11.93], [0.579, 6.617, 7.448], [7.915, 5.402, 14.96], [7.426, 9.264, 13.81], [9.398, 4.539, 7.225], [5.057, 4.369, 8.075], [8.849, 8.543, 6.07], [2.846, 0.21, 5.498], [2.233, 10.213, 12.858], [0.757, 1.27, 8.762], [10.086, 7.746, 5.349], [2.122, 8.178, 5.869], [8.827, 1.053, 11.304], [8.785, 5.851, 11.393], [7.41, 8.107, 5.437], [7.438, 3.297, 8.451], [5.307, 2.647, 10.023], [5.612, 6.641, 6.684], [3.372, 6.495, 11.261], [2.564, 8.992, 10.758], [5.364, 5.053, 6.644], [0.812, 6.426, 11.843], [2.233, 5.65, 12.066], [6.166, 9.104, 7.508], [8.04, 3.655, 6.973], [2.025, 4.172, 11.406], [0.063, 5.274, 9.551], [8.554, 8.235, 9.227], [9.86, 1.13, 7.957], [8.993, 2.201, 12.457], [4.282, 1.374, 13.942], [0.732, 2.689, 9.575], [2.357, 2.89, 5.451], [8.046, 9.706, 9.679], [7.257, 6.12, 10.913], [6.804, 4.389, 6.163], [0.923, 3.018, 11.15], [1.598, 4.3, 7.46], [4.836, 8.218, 9.835], [5.981, 8.136, 6.201], [6.263, 0.555, 11.306], [1.528, 5.65, 5.25], [5.067, 1.099, 10.34], [9.491, 1.085, 6.37], [6.077, 3.779, 9.203], [8.904, 10.156, 5.918], [3.611, 9.394, 7.696], [0.962, 7.053, 5.931], [2.618, 5.543, 13.625], [1.122, 0.194, 9.902], [7.398, 7.186, 9.676], [3.611, 0.891, 10.941], [6.518, 4.858, 10.274], [7.737, 10.385, 11.108], [3.815, 8.062, 11.141], [8.875, 8.168, 7.644], [4.966, 9.235, 8.587], [0.256, 5.11, 7.963], [4.462, 8.58, 12.539], [10.166, 6.354, 10.721], [3.306, 9.262, 6.097], [2.2, 0.068, 11.19], [5.247, 0.265, 9.004], [8.444, 2.309, 6.15], [2.542, 6.664, 23.688], [5.801, 7.806, 19.212], [2.538, 1.414, 23.691], [4.154, 0.627, 17.68], [6.04, 9.104, 23.747], [7.943, 4.672, 18.211], [4.287, 1.454, 21.737], [8.74, 9.634, 14.712], [9.541, 5.292, 22.217], [4.29, 2.707, 23.321], [0.791, 7.956, 23.319], [6.312, 5.977, 14.148], [7.789, 7.956, 23.319], [7.067, 6.986, 17.201], [0.432, 4.28, 19.553], [9.425, 3.311, 20.344], [7.789, 1.456, 21.736], [0.79, 2.706, 23.32], [0.998, 0.909, 19.476], [2.541, 9.104, 23.751], [2.049, 2.955, 14.71], [0.792, 4.178, 21.931], [0.786, 1.455, 21.735], [2.541, 3.855, 23.749], [9.539, 6.66, 23.689], [7.788, 6.706, 21.734], [2.366, 5.043, 20.03], [4.084, 9.863, 14.03], [6.038, 6.663, 23.689], [9.54, 3.852, 23.742], [2.644, 2.387, 19.402], [2.543, 0.042, 22.222], [5.035, 7.325, 17.195], [6.04, 1.414, 23.691], [6.04, 5.293, 22.218], [9.721, 7.141, 16.924], [9.643, 5.865, 19.916], [7.384, 6.635, 19.265], [4.365, 1.161, 19.522], [7.79, 9.429, 21.931], [6.04, 0.043, 22.221], [9.541, 9.1, 23.742], [6.041, 3.854, 23.746], [7.531, 3.368, 19.691], [4.288, 6.704, 21.732], [0.43, 4.899, 17.667], [1.147, 10.122, 17.991], [3.403, 8.195, 18.23], [6.339, 5.165, 20.188], [4.29, 4.177, 21.932], [4.29, 7.955, 23.319], [9.684, 0.169, 20.087], [8.527, 8.367, 19.333], [7.791, 2.707, 23.32], [1.355, 1.204, 14.048], [8.995, 5.278, 16.615], [4.29, 9.427, 21.932], [8.341, 10.054, 17.19], [0.936, 3.181, 16.566], [3.734, 4.141, 18.834], [9.542, 0.042, 22.219], [0.794, 9.429, 21.932], [2.541, 5.292, 22.219], [7.79, 4.179, 21.93], [6.048, 10.496, 20.072], [4.573, 5.679, 18.07], [7.303, 2.033, 15.655], [7.683, 1.737, 18.677], [5.334, 3.964, 14.192], [9.541, 1.41, 23.692], [0.789, 6.703, 21.734], [9.758, 1.466, 13.713], [4.347, 8.856, 15.826], [6.252, 10.367, 14.032], [7.917, 10.334, 19.139], [9.982, 3.345, 11.853], [8.271, 8.294, 16.267], [6.12, 2.056, 14.078], [7.529, 2.741, 12.848], [0.308, 1.273, 15.936], [2.38, 10.361, 15.239], [2.892, 9.752, 17.083], [9.89, 3.818, 15.631], [0.028, 7.677, 18.863], [5.29, 2.945, 19.341], [0.365, 2.464, 18.374], [6.951, 7.91, 14.548], [8.875, 0.893, 15.743], [3.543, 4.432, 14.983], [4.708, 6.126, 15.436], [7.844, 9.215, 12.244], [2.965, 3.91, 16.878], [2.734, 10.423, 20.16], [4.134, 8.134, 20.102]]}, "structure_after_r2SCAN": {"cell_angstrom": [10.5, 10.5, 29.0], "elements": "O O O O Si O O Si O O O Si O O Si O O Si O O O O O O O O O O Si O Si O Si O O Si O Si O O O O Si O Si O O Si O O Si Si Si O O Si O O O O O Si Si O Si Si O Si Si Si O O O O O O O O O O Hf Hf Hf Hf Hf O Hf O O Hf Hf O O O O O O O O Hf O O O Hf Hf O Hf O O Hf Hf O Hf O O Hf O O O O O O Hf O O Hf Hf Hf O O Hf Hf Hf O Hf O O O O O O O O O O O Sn O Mg Sn O O O Sn O Sn O O O Sn Sn O O O O Mg", "tags": "0100001010110000100011001011011001110111011010101010100011111110001101102121212122212111221212222211221212211112222121111221121121112222111112211111111111111111111111", "positions_angstrom": [[1.927, 1.31, 7.645], [9.909, 7.855, 10.029], [3.949, 4.829, 5.874], [0.362, 1.265, 5.524], [1.901, 1.433, 6.013], [4.692, 8.739, 5.39], [6.368, 6.507, 12.149], [2.369, 4.428, 6.004], [1.447, 1.765, 11.972], [0.579, 6.617, 7.448], [7.956, 5.539, 14.835], [7.322, 9.492, 13.692], [9.398, 4.539, 7.225], [5.057, 4.369, 8.075], [8.849, 8.543, 6.07], [2.846, 0.21, 5.498], [2.183, 10.238, 12.838], [0.757, 1.27, 8.762], [10.086, 7.746, 5.349], [2.122, 8.178, 5.869], [8.904, 1.104, 11.377], [8.77, 5.923, 11.386], [7.41, 8.107, 5.437], [7.438, 3.297, 8.451], [5.262, 2.696, 10.018], [5.612, 6.641, 6.684], [3.368, 6.493, 11.178], [2.567, 8.992, 10.744], [5.364, 5.053, 6.644], [0.802, 6.478, 11.822], [2.221, 5.702, 12.009], [6.166, 9.104, 7.508], [8.04, 3.655, 6.973], [2.018, 4.223, 11.377], [0.046, 5.293, 9.555], [8.575, 8.295, 9.209], [9.86, 1.13, 7.957], [9.018, 2.284, 12.49], [4.064, 1.477, 14.005], [0.728, 2.69, 9.581], [2.357, 2.89, 5.451], [8.12, 9.795, 9.634], [7.261, 6.172, 10.85], [6.804, 4.389, 6.163], [0.911, 3.071, 11.138], [1.598, 4.3, 7.46], [4.862, 8.238, 9.851], [5.981, 8.136, 6.201], [6.341, 0.669, 11.216], [1.528, 5.65, 5.25], [5.078, 1.137, 10.306], [9.491, 1.085, 6.37], [6.08, 3.797, 9.191], [8.904, 10.156, 5.918], [3.611, 9.394, 7.696], [0.962, 7.053, 5.931], [2.622, 5.658, 13.576], [1.117, 0.217, 9.934], [7.396, 7.268, 9.658], [3.664, 0.861, 11.006], [6.549, 4.882, 10.251], [7.8, 10.482, 11.047], [3.815, 8.054, 11.108], [8.875, 8.168, 7.644], [4.966, 9.235, 8.587], [0.256, 5.11, 7.963], [4.409, 8.531, 12.55], [10.156, 6.397, 10.694], [3.306, 9.262, 6.097], [2.22, 0.065, 11.167], [5.217, 0.277, 8.988], [8.444, 2.309, 6.15], [2.775, 6.605, 23.595], [5.677, 7.96, 19.183], [2.771, 1.356, 23.598], [4.104, 0.687, 17.684], [6.273, 9.046, 23.654], [8.072, 5.246, 18.105], [4.52, 1.396, 21.644], [8.447, 10.101, 14.705], [9.773, 5.234, 22.124], [4.523, 2.649, 23.228], [1.024, 7.898, 23.225], [6.319, 6.138, 14.039], [8.022, 7.898, 23.225], [7.069, 7.425, 17.124], [0.755, 5.298, 19.126], [9.622, 4.672, 20.049], [8.022, 1.398, 21.643], [1.023, 2.648, 23.226], [1.293, 1.281, 19.555], [2.774, 9.046, 23.657], [1.958, 3.222, 14.729], [1.024, 4.12, 21.837], [1.019, 1.397, 21.642], [2.773, 3.797, 23.655], [9.772, 6.602, 23.596], [8.02, 6.648, 21.641], [2.689, 5.336, 19.82], [3.999, 9.896, 13.942], [6.271, 6.605, 23.595], [9.773, 3.794, 23.649], [3.005, 2.546, 19.541], [2.775, -0.016, 22.129], [5.03, 7.424, 17.047], [6.273, 1.356, 23.598], [6.273, 5.234, 22.124], [9.67, 7.625, 16.446], [10.581, 7.058, 19.04], [7.318, 7.029, 19.176], [4.59, 1.267, 19.481], [8.023, 9.371, 21.838], [6.273, -0.015, 22.128], [9.774, 9.042, 23.649], [6.274, 3.796, 23.652], [7.776, 3.834, 19.529], [4.521, 6.646, 21.638], [0.566, 5.264, 17.085], [1.186, 10.103, 18.03], [3.308, 8.105, 18.066], [6.48, 5.329, 20.097], [4.523, 4.119, 21.838], [4.522, 7.896, 23.226], [9.972, 0.302, 19.961], [8.434, 8.734, 19.271], [8.023, 2.649, 23.226], [1.487, 1.342, 14.039], [9.053, 5.584, 16.436], [4.523, 9.369, 21.839], [8.91, 10.278, 17.268], [0.942, 3.293, 16.577], [4.017, 4.222, 18.706], [9.774, -0.016, 22.126], [1.027, 9.37, 21.839], [2.773, 5.234, 22.125], [8.022, 4.121, 21.836], [6.298, 10.687, 19.942], [4.946, 5.69, 17.919], [6.975, 1.859, 15.793], [8.233, 2.172, 18.64], [5.321, 4.056, 14.164], [9.773, 1.352, 23.598], [1.022, 6.645, 21.641], [9.869, 1.696, 13.787], [4.425, 8.998, 15.763], [6.04, 10.49, 13.785], [8.123, 10.793, 19.158], [9.967, 3.427, 11.832], [8.079, 8.678, 16.031], [5.982, 2.105, 14.086], [7.55, 2.722, 12.993], [0.469, 1.38, 15.985], [2.319, 10.32, 15.218], [2.937, 9.781, 17.02], [9.37, 3.436, 16.183], [-0.354, 8.804, 18.045], [5.622, 3.016, 19.143], [0.782, 3.009, 18.56], [6.942, 8.085, 14.414], [8.936, 1.421, 15.726], [3.532, 4.572, 14.942], [4.696, 6.278, 15.327], [7.857, 9.311, 12.187], [3.082, 4.023, 16.877], [2.862, 10.547, 20.054], [3.955, 7.819, 19.984]]}, "run_times": ["melt and quench of 2 cells with the learned potential PET-MAD, 64 runs (166 atoms): 2,126 to 6,181 s each on 4 vCPUs (AMD EPYC, Intel Xeon).", "r²SCAN relaxation, 127 runs (166 atoms): 137 to 1,280 s each on 16 vCPUs (AMD EPYC, Intel Xeon).", "HSE06 single point, 4 runs (166 atoms): 487 to 764 s each on 16 vCPUs (AMD EPYC, Intel Xeon)."]}